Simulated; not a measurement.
{"formula": "Mn3Pd4Zn", "space_group": "I4/mmm", "property": "Bader charges", "method": {"name": "r²SCAN, with Bader's analysis of the density", "program": "our DFT code", "known_error": "In our tests on over 100 crystals, our DFT code's and VASP's mean charges of an element differed by 0.01 e in the median, and by about 0.3 e at most, in perchlorates, where our DFT code's match a calculation with all the electrons."}, "notes": ["Sites are numbered by element in the order of the structure's list, and are given only where an element's atoms differ by 0.05 e or more.", "A Bader charge is not an oxidation state: in a salt it's usually smaller, and in an alloy it also counts how the atoms share the space.", "Our own script averages the atoms' charges, and gives any maximum of the density on a bond between two like atoms of a non-metal or metalloid to those atoms.", "Electrons between the atoms, as in an electride, count as an atom's unless the density has a maximum there.", "The remaining notes are on the crystal's structure and ground state.", "r²SCAN can give a metal moments that are too large, or that the real one lacks, and can choose the wrong order.", "r²SCAN's large moments on Mn made several metals' volumes over 5% too large in our tests."], "values": {"mean_charges_e": {"Mn": 0.82, "Pd": -0.7, "Zn": 0.35}, "charges_of_unlike_sites_e": {"Mn1": 0.87, "Mn2": 0.79}, "mean_basin_volumes_Å3": {"Mn": 11.3, "Pd": 17.7, "Zn": 11.8}}, "structure": {"cell": {"a": 4.056, "c": 14.152}, "sites": [["Mn", "2a", 0, 0, 0], ["Mn", "4e", 0, 0, 0.2507], ["Pd", "8g", 0, 0.5, 0.123], ["Zn", "2b", 0, 0, 0.5]], "relaxed_in": "r²SCAN", "starting_structure": "a calculated one from the Alexandria database"}, "ground_state": {"method": "r²SCAN", "program": "our DFT code", "energy_above_hull_meV_per_atom": 5, "magnetic_order": "antiferromagnetic"}, "run_times": {"this_property": ["Our DFT code, r²SCAN single point with Bader charges (16 atoms, 392 k-points, spin-polarised): 44 s on 16 vCPUs (AMD EPYC)."]}}